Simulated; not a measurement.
{"formula": "Sn7GeO16", "space_group": "Immm", "property": "phonon spectrum", "method": {"name": "harmonic phonons by finite displacements in r²SCAN", "program": "The DFT code for the forces and phonopy 4.13 for the interpolation, with our own scripts for the force constants and sums", "known_error": "In our tests of r²SCAN on insulators without moments, the highest optical frequency at Γ, without any longitudinal shift, was typically 1.3% from the measured one (91 crystals) and the entropy at 298 K 1.2% (62), with nine in ten within about 6 and 4%, but one soft polar mode was 30% too low."}, "notes": ["The force constants are from frozen waves at 5 distinct wavevectors, on a superlattice that is at least 13 Å across.", "The LO–TO splitting is from Born charges and ε∞ found by perturbation theory with r²SCAN.", "The sums over the modes are given whether or not the crystal survives to each temperature, and leave out anharmonicity and thermal expansion.", "An instability between the calculated wavevectors could be missed, as could a weak one to a uniform strain.", "The Debye temperature is that of a Debye spectrum with the same mean frequency, and can lie far from the usual one, which rests on the sound waves.", "The dispersion's lines are in the reciprocal axes of the conventional cell, and run from Γ up to the wave that doubles the primitive cell. A point with * is interpolated, which is least sure for the lowest branches, and can make a real mode imaginary. At ζ = 0 the longitudinal modes have their shift for that direction.", "Wavevectors q are in the reciprocal axes of the conventional cell.", "The values leave out spin–orbit coupling.", "The remaining notes are on the crystal's structure and ground state.", "The gap of an oxide of Zn, Cd, In or tetravalent Sn in r²SCAN is often half the real one."], "values": {"has_imaginary_modes": false, "highest_frequency_cm-1": 791, "optical_frequencies_at_gamma_cm-1": [98, 100, 107, 113, 121, 134, 151, 155, 179, 191, 192, 206, 209, 212, 228, 233, 233, 236, 243, 250, 250, 251, 259, 261, 268, 283, 283, 289, 293, 293, 303, 307, 321, 322, 322, 326, 386, 447, 456, 483, 506, 512, 515, 519, 526, 540, 542, 543, 544, 548, 551, 571, 577, 584, 595, 598, 603, 605, 609, 625, 631, 648, 692, 710, 742, 743, 751, 755, 785], "frequencies_at_zone_boundary_cm-1": {"q = (1/2, 0, 1/2)": [71, 72, 108, 119, 121, 132, 138, 139, 159, 161, 167, 168, 175, 177, 179, 190, 191, 207, 212, 214, 223, 238, 241, 257, 261, 261, 273, 277, 281, 282, 289, 307, 308, 309, 318, 322, 324, 350, 359, 370, 438, 463, 476, 486, 489, 503, 511, 518, 531, 540, 546, 547, 548, 561, 565, 583, 598, 599, 602, 609, 613, 628, 647, 653, 696, 719, 723, 739, 750, 755, 767, 788], "q = (0, 1/2, 1/2)": [72, 76, 111, 117, 119, 124, 137, 149, 157, 159, 160, 170, 175, 177, 183, 198, 201, 203, 212, 225, 231, 235, 252, 253, 261, 261, 267, 272, 276, 286, 289, 294, 305, 310, 314, 315, 330, 334, 354, 374, 452, 467, 486, 493, 494, 504, 505, 506, 519, 531, 531, 553, 560, 565, 574, 578, 579, 602, 606, 621, 629, 646, 648, 648, 689, 712, 726, 739, 741, 750, 764, 787], "q = (0, 0, 1)": [84, 85, 87, 92, 92, 98, 107, 121, 121, 128, 179, 181, 196, 198, 203, 210, 219, 230, 232, 232, 233, 237, 246, 253, 255, 258, 258, 263, 263, 266, 266, 272, 272, 287, 316, 333, 348, 365, 369, 371, 451, 488, 501, 504, 505, 508, 528, 532, 535, 540, 540, 541, 552, 581, 585, 586, 588, 598, 604, 605, 612, 619, 649, 657, 677, 685, 718, 729, 753, 756, 759, 782], "q = (1/2, 1/2, 0)": [115, 116, 127, 132, 143, 146, 150, 150, 154, 156, 160, 162, 166, 166, 169, 182, 196, 205, 226, 229, 229, 240, 243, 249, 255, 261, 266, 267, 269, 273, 273, 281, 313, 315, 328, 332, 338, 346, 366, 368, 437, 444, 457, 486, 491, 498, 508, 508, 516, 527, 528, 537, 540, 543, 554, 577, 593, 614, 626, 638, 641, 642, 647, 663, 686, 714, 736, 742, 748, 749, 775, 784]}, "dispersion_cm-1": {"(ζ, 0, 0)": {"ζ = 0": [0, 0, 0, 98, 100, 107, 113, 121, 134, 151, 155, 179, 191, 194, 206, 210, 212, 228, 233, 233, 236, 243, 250, 251, 259, 261, 268, 269, 283, 289, 293, 293, 303, 307, 321, 322, 322, 326, 380, 386, 447, 456, 483, 506, 512, 515, 519, 531, 540, 542, 543, 544, 549, 551, 571, 577, 584, 595, 598, 605, 609, 623, 625, 631, 692, 710, 742, 743, 751, 755, 765, 785], "ζ = 1/2*": [59, 91, 92, 98, 131, 137, 137, 138, 146, 161, 167, 170, 175, 181, 184, 185, 193, 207, 227, 231, 239, 245, 248, 253, 260, 261, 263, 269, 275, 277, 280, 288, 296, 306, 328, 330, 333, 348, 370, 378, 444, 450, 452, 496, 506, 511, 512, 512, 528, 531, 542, 548, 549, 556, 583, 583, 584, 598, 607, 609, 610, 631, 644, 656, 698, 720, 727, 727, 753, 758, 765, 790], "ζ = 1": [84, 85, 87, 92, 92, 98, 107, 121, 121, 128, 179, 181, 196, 198, 203, 210, 219, 230, 232, 232, 233, 237, 246, 253, 255, 258, 258, 263, 263, 266, 266, 272, 272, 287, 316, 333, 348, 365, 369, 371, 451, 488, 501, 504, 505, 508, 528, 532, 535, 540, 540, 541, 552, 581, 585, 586, 588, 598, 604, 605, 612, 619, 649, 657, 677, 685, 718, 729, 753, 756, 759, 782]}, "(0, ζ, 0)": {"ζ = 0": [0, 0, 0, 98, 100, 107, 113, 121, 134, 152, 155, 179, 191, 192, 206, 209, 214, 228, 233, 233, 236, 250, 250, 251, 259, 261, 264, 283, 283, 287, 293, 293, 303, 307, 321, 321, 322, 322, 356, 386, 447, 456, 483, 506, 512, 519, 524, 526, 540, 542, 544, 544, 548, 551, 571, 577, 589, 595, 598, 603, 605, 625, 631, 648, 692, 710, 742, 743, 743, 751, 755, 785], "ζ = 1/2*": [58, 85, 95, 104, 120, 134, 134, 147, 147, 158, 165, 171, 174, 181, 190, 192, 202, 220, 229, 233, 236, 241, 252, 253, 258, 262, 262, 266, 267, 271, 284, 291, 296, 296, 314, 335, 342, 343, 354, 378, 434, 478, 486, 488, 490, 500, 504, 509, 527, 533, 541, 546, 554, 566, 566, 579, 582, 604, 604, 610, 642, 646, 646, 649, 690, 714, 723, 730, 748, 758, 760, 787], "ζ = 1": [84, 85, 87, 92, 92, 98, 107, 121, 121, 128, 179, 181, 196, 198, 203, 210, 219, 230, 232, 232, 233, 237, 246, 253, 255, 258, 258, 263, 263, 266, 266, 272, 272, 287, 316, 333, 348, 365, 369, 371, 451, 488, 501, 504, 505, 508, 528, 532, 535, 540, 540, 541, 552, 581, 585, 586, 588, 598, 604, 605, 612, 619, 649, 657, 677, 685, 718, 729, 753, 756, 759, 782]}, "(0, 0, ζ)": {"ζ = 0": [0, 0, 0, 98, 100, 107, 113, 121, 134, 151, 155, 179, 191, 192, 206, 209, 212, 228, 233, 233, 236, 243, 250, 250, 251, 259, 261, 268, 283, 283, 289, 293, 293, 303, 307, 321, 322, 322, 326, 386, 447, 483, 506, 509, 515, 519, 526, 538, 542, 543, 544, 548, 551, 569, 577, 584, 595, 598, 603, 605, 609, 625, 631, 648, 692, 693, 710, 742, 743, 751, 755, 785], "ζ = 1/2*": [48, 51, 88, 91, 105, 110, 111, 126, 134, 139, 162, 166, 189, 190, 200, 203, 211, 222, 225, 226, 233, 245, 247, 257, 264, 265, 271, 271, 273, 279, 281, 283, 287, 295, 296, 321, 328, 349, 349, 381, 461, 486, 501, 503, 507, 509, 528, 532, 535, 541, 542, 548, 562, 573, 580, 584, 592, 599, 602, 606, 610, 621, 645, 649, 682, 691, 716, 733, 749, 753, 759, 784], "ζ = 1": [84, 85, 87, 92, 92, 98, 107, 121, 121, 128, 179, 181, 196, 198, 203, 210, 219, 230, 232, 232, 233, 237, 246, 253, 255, 258, 258, 263, 263, 266, 266, 272, 272, 287, 316, 333, 348, 365, 369, 371, 451, 488, 501, 504, 505, 508, 528, 532, 535, 540, 540, 541, 552, 581, 585, 586, 588, 598, 604, 605, 612, 619, 649, 657, 677, 685, 718, 729, 753, 756, 759, 782]}}, "density_of_states": {"bin_width_cm-1": 40, "percent_of_modes": [0, 1, 5, 8, 8, 7, 12, 7, 5, 2, 0, 3, 7, 9, 5, 6, 3, 3, 6, 2]}, "mean_frequency_cm-1": 391, "mean_frequency_by_element_cm-1": {"Sn": 216, "Ge": 253, "O": 476}, "debye_temperature_of_the_mean_frequency_K": 750, "widest_gap_cm-1": 48, "branch_groups": [{"branches": 40, "range_cm-1": [0, 386], "kinetic_energy_percent": {"Sn": 49, "O": 44}}, {"branches": 31, "range_cm-1": [434, 775], "kinetic_energy_percent": {"O": 95}}, {"branches": 1, "range_cm-1": [782, 791], "kinetic_energy_percent": {"O": 97}}], "zero_point_energy_meV_per_atom": 72.7, "vibrational_free_energy_meV_per_atom": {"50 K": 73, "100 K": 72, "200 K": 64, "298 K": 50, "600 K": -29, "1000 K": -188}, "vibrational_entropy_J_per_K_mol_atoms": {"50 K": 0.7, "100 K": 3.6, "200 K": 10.8, "298 K": 17.2, "600 K": 31.8, "1000 K": 43.9}, "isochoric_heat_capacity_J_per_K_mol_atoms": {"50 K": 2.0, "100 K": 6.8, "200 K": 14.1, "298 K": 18.3, "600 K": 22.8, "1000 K": 24.1}, "isochoric_specific_heat_at_298_K_J_per_g_K": 0.378, "mean_on_site_force_constant_N_per_m": {"Sn": 430, "Ge": 331, "O": 246}, "rms_displacement_along_one_axis_at_298_K_Å": {"Sn": 0.054, "Ge": 0.057, "O": 0.073}, "rms_displacement_along_one_axis_at_0_K_Å": {"Sn": 0.029, "Ge": 0.034, "O": 0.053}, "rms_displacement_by_axis_at_298_K_Å": {"Sn": {"a": 0.056, "b": 0.057, "c": 0.047}, "Ge": {"a": 0.062, "b": 0.057, "c": 0.049}, "O": {"a": 0.077, "b": 0.079, "c": 0.062}}}, "structure": {"cell": {"a": 6.671, "b": 6.682, "c": 12.634}, "sites": [["Sn", "2a", 0, 0, 0], ["Sn", "4i", 0, 0, 0.2544], ["Sn", "4j", 0.5, 0, 0.1233], ["Sn", "4j", 0.5, 0, 0.3765], ["Ge", "2c", 0.5, 0.5, 0], ["O", "4e", 0.3035, 0, 0], ["O", "4f", 0.2051, 0.5, 0], ["O", "8l", 0, 0.1872, 0.3849], ["O", "8l", 0, 0.1944, 0.1268], ["O", "8m", 0.3064, 0, 0.2491]], "relaxed_in": "r²SCAN", "starting_structure": "an ordered model of a disordered alloy, made by putting other elements into a structure from the Materials Project or the Crystallography Open Database and relaxing it with the learned potential PET-OMat"}, "ground_state": {"method": "r²SCAN", "program": "dft", "energy_above_hull_meV_per_atom": 20, "magnetic_order": "none"}, "notes_on_the_results": {"notes": ["The optical frequencies at Γ are without the shift of the longitudinal modes, which takes none above the highest.", "The zone's boundary is listed only where a wave doubles the cell. The softest mode there has 86% of its kinetic energy on Sn and 14% on O, and moves the atoms mostly along b. Sn moves furthest."]}, "run_times": {"this_property": ["r²SCAN single point (24 atoms, 128 k-points): 26 s on 4 vCPUs (AMD EPYC).", "r²SCAN single point, 106 runs: from 12 s (24 atoms, 128 k-points) to 72 s (48 atoms, 64 k-points) on 16 vCPUs, summing to 66 min.", "r²SCAN DFPT permittivity and Born charges with their ground state (24 atoms, 72 k-points, further k-points of its own for the field's response): 55 s on 16 vCPUs (AMD EPYC).", "phonopy, phonon spectrum and thermal properties from given force constants (24 atoms): 10 s on 4 vCPUs (AMD EPYC).", "phonopy, phonon density of states from given force constants (24 atoms): 4 s on 4 vCPUs (AMD EPYC).", "phonopy, phonon dispersion from given force constants (24 atoms): 2 s on 4 vCPUs (AMD EPYC).", "Together these used 18 vCPU-hours."]}}